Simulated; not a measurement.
{"formula": "ScAl3", "space_group": "Pm-3m", "property": "relaxed structure and ground state", "method": {"name": "MS2", "program": "VASP 6.6.1", "in_general": "The crystal is relaxed with density functional theory in VASP, a plane-wave PAW code, using MS2, a meta-GGA functional, with spin. DFT starts from a learned potential's guess (PET-MAD or PET-OMat) where that lies near the starting structure, and from the starting structure too where the guess goes far. A few collinear magnetic orders are tried wherever a moment survives, and the relaxation keeps the starting symmetry unless such an order lowers it. All this is at 0 K, for perfectly ordered crystals, without zero-point energy, spin–orbit coupling, a Hubbard U or long-range dispersion forces. VASP gives the energies, forces and stresses, and our own optimiser moves the atoms and the cell, with the stress corrected for the finite cutoff. In our tests, runs on one structure settled in states up to 0.17 eV per atom apart, and volumes were up to 8% too small."}, "values": {"volume_Å3_per_atom": 17.02, "density_g_per_cm3": 3.07, "formation_energy_eV_per_atom": -0.455, "band_gap_eV": 0.0, "magnetic_order": "none"}, "structure": {"cell": {"a": 4.083}, "sites": [["Sc", "1a", 0, 0, 0], ["Al", "3c", 0, 0.5, 0.5]], "relaxed_in": "MS2", "starting_structure": "a calculated one from the Materials Project", "before_relaxation": {"space_group": "Pm-3m", "cell": {"a": 4.088}, "sites": [["Sc", "1a", 0, 0, 0], ["Al", "3c", 0, 0.5, 0.5]]}}, "notes_on_the_results": {"notes": ["Relaxed ScAl₃: space group Pm-3m, 4 atoms in the primitive cell, 17.02 Å³ per atom, 3.07 g/cm³", "Neighbours: Sc has 12 Al at 2.89 Å [cuboctahedron]. Al has 4 Sc at 2.89 Å and 8 Al at 2.89 Å [cuboctahedron].", "Formation energy: −0.455 eV per atom, from hcp Sc (space group P6_3/mmc, ferromagnetic in MS2, unlike the real metal) and fcc Al (space group Fm-3m).", "Magnetism: no moments survive from a start with parallel spins.", "Band gap (MS2): none, so it is a metal. The density of states at the Fermi level, averaged over about 0.1 eV, is 0.32 per eV per atom."]}, "run_times": {"this_calculation": ["VASP, MS2 single point (4 atoms, 5×5×5 k-mesh, spin-polarised, light settings): 34 s on 4 vCPUs (AMD EPYC).", "The learned potential PET-OMat, finite-difference Hessian to precondition DFT's relaxation, 2 runs (4 atoms): 6 to 11 s each on 4 vCPUs.", "VASP, MS2 relaxation, 2 runs (4 atoms, 3 steps): 78 s (250 k-points) and 2.2 min (1,458 k-points) on 4 vCPUs (AMD EPYC).", "VASP, MS2 single point with band energies (4 atoms, 686 k-points, bands at 78 k-points): 78 s on 4 vCPUs (AMD EPYC).", "Together these used 23 vCPU-minutes."]}}